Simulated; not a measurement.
{"formula": "Y4Zr2Sn3N3", "space_group": "C2/c", "property": "electric field gradients and quadrupole couplings", "method": {"name": "r²SCAN", "program": "dft", "known_error": "In our tests on 74 crystals, 83 quadrupole couplings of various elements lay typically 10% from the measured ones, and within 25% four times in five, though small ones can be far off."}, "notes": ["The gradients are for atoms at rest. Vzz is the tensor's principal value of largest size. A coupling is the size of eQVzz/h, for the isotope's tabulated quadrupole moment Q (Stone, IAEA, INDC(NDS)-0833, 2021). A site's number counts its element's sites in the structure's order.", "Spin–orbit coupling is left out, which can move the gradients at and beside Sn. In our tests it moved some heavy elements' by next to nothing, and Bi's in Bi₂Se₃ by over half."], "caution": "Some of these results are doubtful; see the notes after them.", "structure": {"cell": {"a": 10.447, "b": 6.047, "c": 15.259, "beta": 103.33}, "sites": [["Y", "8f", 0.1137, 0.0785, 0.0893], ["Y", "8f", 0.2175, 0.0861, 0.4107], ["Zr", "8f", 0.0592, 0.415, 0.9225], ["Sn", "4e", 0, 0.8776, 0.25], ["Sn", "8f", 0.1476, 0.436, 0.2487], ["N", "4c", 0.25, 0.25, 0], ["N", "8f", 0.0797, 0.2601, 0.5]], "relaxed_in": "r²SCAN", "starting_structure": "a calculated one from the Open Quantum Materials Database"}, "values": {"sites": {"Y1": {"Vzz_1e21_V_per_m2": 2.07, "asymmetry": 0.27}, "Y2": {"Vzz_1e21_V_per_m2": 1.9, "asymmetry": 0.25}, "Zr": {"Vzz_1e21_V_per_m2": 4.04, "asymmetry": 0.27, "isotope": "91Zr", "quadrupole_coupling_size_MHz": 17.2, "highest_NQR_line_MHz": 5.08}, "Sn1": {"Vzz_1e21_V_per_m2": -29.8, "asymmetry": 0.1}, "Sn2": {"Vzz_1e21_V_per_m2": -29.9, "asymmetry": 0.05}, "N1": {"Vzz_1e21_V_per_m2": -0.17, "asymmetry": 0.32, "Vzz_axis": "at 89° to its shortest bond (to Zr)", "isotope": "14N", "quadrupole_coupling_size_MHz": 0.082, "highest_NQR_line_MHz": 0.068}, "N2": {"Vzz_1e21_V_per_m2": 0.18, "asymmetry": 0.09, "Vzz_axis": "at 50° to its shortest bond (to Zr)", "isotope": "14N", "quadrupole_coupling_size_MHz": 0.091, "highest_NQR_line_MHz": 0.07}}}, "ground_state": {"method": "r²SCAN", "program": "dft", "energy_above_hull_meV_per_atom": 124, "magnetic_order": "none"}, "notes_on_the_results": {"notes": ["At N1, a coarser mesh of k-points changes the gradient by 5%.", "By Löwdin's projections, N1's p orbital along the axis of Vzz holds 1.41 electrons, and the two across it 1.39 each on average; N2's p orbital along the axis of Vzz holds 1.39 electrons, and the two across it 1.40 each on average. These counts move charge from anions to cations, so they compare only between sites with like neighbours, and to about 0.03 electron. In our tests an imbalance of under 0.2 electron followed the gradient poorly.", "At Y1, Y2, Zr, Sn1 and Sn2, a coarser mesh of k-points may change the gradient by up to a quarter, or by 0.04 × 10²¹ V/m² where it is small."]}, "run_times": {"this_property": ["r²SCAN single point with electric field gradients, 2 runs (24 atoms): 44 s (192 k-points) and 56 s (432 k-points) on 16 vCPUs (Intel Xeon).", "r²SCAN single point (24 atoms, 192 k-points): 48 s on 16 vCPUs (Intel Xeon).", "Together these used 39 vCPU-minutes."]}}